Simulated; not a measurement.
{"fragment": "CH3C(O)CHCCH2", "formula": "C5H6O", "face": "NiSi₂(111)", "about": "Part of a network of reactions for the thermal atomic layer deposition of NiSi2 on itself. The slab was cut from the crystal at rev-vdW-DF2's lattice (a = 5.437 Å), and is 10.9 Å thick, with its lowest 50% of atoms held and Si outermost. In rev-vdW-DF2 it had the lowest surface energy of 18 endings of 9 low-index faces that aren't polar, each in its smallest cell, at chemical potentials midway between those of the film's equilibria with its two neighbouring solids. In rev-vdW-DF2's tests of this slab with Cl, CO and an adatom, a finer k-mesh than the energies' moved an energy of adsorption by up to 0.02 eV (2.5%), a wider cell (where the site was the same) by 0.009 eV (1.1%), and more held layers by 0.01 eV (1.2%), where the percentages are of those energies' mean size.", "method": "Plane-wave PAW DFT. rev-vdW-DF2 made the structures and vibrations, from starts that learned potentials proposed, and r²SCAN+rVV10, optB88-vdW and RPBE are single points on those structures. optB88-vdW is close kin to rev-vdW-DF2, so their agreement shows little, and RPBE has no dispersion, so it binds large fragments too weakly. A star marks what is adsorbed. Each fragment is alone in its cell on a clean face, where a film that grows is crowded and rough. Energies are electronic, with no zero-point energy unless they say so. The slab is Ni36Si72, with its lowest 54 atoms held, in a cell of 1.15 nm² by 27.5 Å, with a dipole correction. Its k-mesh is 2×2 shifted for structures and 3×3 shifted for energies, which are extrapolated from a Gaussian smearing of 0.2 eV. Each energy had a search for lower electronic states. rev-vdW-DF2's also tested for a magnet, and the other methods have spin only where it found one. Free molecules and solids were relaxed in rev-vdW-DF2 too, in cells and meshes of their own, and each method has one cutoff for them and the slab. Atoms count as bonded within 1.22 times the sum of their covalent radii plus 0.1 Å, and hollows of different stacking aren't told apart. Wavenumbers are with the slab held still, so by the reduced mass the stretch of a bond to one of its atoms is too low, by up to about half where that atom is much the lighter.", "search": "The learned potential PET-MAD relaxed 112 starts, which were made by docking it at random sites. It then tried 96 changes to the lowest. Another learned potential relaxed 144 more starts. DFT relaxed 3 of the proposed structures.", "known_errors": ["Against 9 binding energies of H, O and small molecules on Ru, Rh and Ir, derived from measurements, the mean absolute error was 0.33 eV (29% of the mean size) in rev-vdW-DF2, 0.49 (43%) in r²SCAN+rVV10, 0.33 (29%) in optB88-vdW and 0.29 (25%) in RPBE. In rev-vdW-DF2, all of them were too strong. RPBE's error is mostly that of NH₃ and two alkanes, which it binds too weakly or not at all. In rev-vdW-DF2, 7 differences between them of over 0.2 eV (0.61 on average) were 25% off, and 100% had the right sign. So rev-vdW-DF2 missed our pass mark (0.2 eV and 25%, with differences under 50% off and 85% right in sign). Trends between faces are barely tested. No measured case had a halogen, a precursor or a large ligand, or was on Mo or a compound.", "A random 75 early fragments were searched again, about three times as hard and from another seed. In rev-vdW-DF2 that found a state over 0.1 eV lower (3% of a mean formation energy) in 6 of them, by at most 0.8 eV. The larger ones among them had had about 50 to 65 starts on PET-MAD, where later ones have 112."], "first_starts_that_became_something_else_on_PET-MAD": {"cyclo[CCH(C(CH3)(O))CH2]*": 1, "CH3C(O)CCCH2* + H*": 1}, "adsorption_energy_eV": {"reaction": "CH3C(O)CHCCH2(g) → CH3C(O)CHCCH2*", "rev-vdW-DF2": -2.82, "r²SCAN+rVV10": -3.18, "optB88-vdW": -2.82, "RPBE": -1.54, "range": "1.64 eV, 63% of their mean size (0.36 eV without RPBE)", "signs": "agree"}, "formation_energy_eV": {"reaction": "5 CH4(g) + H2O(g) → CH3C(O)CHCCH2* + 8 H2(g)", "rev-vdW-DF2": 4.46, "r²SCAN+rVV10": 4.93, "optB88-vdW": 4.32, "RPBE": 6.22, "range": "1.90 eV, 38% of their mean size (0.61 eV without RPBE)", "signs": "agree"}, "desorption": {"about": "Whole, by detailed balance with an ideal gas, assuming that every collision sticks with no barrier, on 15 sites a nm². It may react sooner. The adsorbate's atoms vibrate harmonically on a rigid slab, with imaginary modes and those under 50 cm⁻¹ raised to that, which understates the entropy of what is loosely bound.", "°C": [200, 300, 400], "rev-vdW-DF2_zero_point_change_on_adsorbing_eV": 0.07, "free_energy_of_adsorption_at_10_Pa_eV": {"rev-vdW-DF2": [-1.22, -0.89, -0.57], "r²SCAN+rVV10": [-1.59, -1.26, -0.94], "optB88-vdW": [-1.23, -0.9, -0.58], "RPBE": [0.06, 0.38, 0.71]}, "log10_rate_constant_per_s": {"rev-vdW-DF2": [-9.1, -4.0, -0.4], "r²SCAN+rVV10": [-13.0, -7.2, -3.2], "optB88-vdW": [-9.1, -4.0, -0.5], "RPBE": [4.6, 7.3, 9.2], "range": [17.6, 14.5, 12.4], "range_without_RPBE": [3.9, 3.2, 2.8]}}, "in_rev-vdW-DF2": {"bonded": "C to 1 Si; C to 1 Ni and 1 Si; O to 1 Si", "bonds_to_the_slab_Å": {"C1–Si(s)": [1.95], "C4–Si(s)": [1.88], "C4–Ni(s)": [2.13], "O12–Si(s)": [1.69]}, "own_bonds_Å": {"C1–C4": 1.54, "C4–C5": 1.49, "C5–C7": 1.35, "C7–C8": 1.49, "C7–O12": 1.38}, "bader_charge_e": -2.1, "bader_charges_e": {"C1": -0.58, "C4": -0.8, "C5": -0.03, "C7": 0.47, "C8": 0.04, "O12": -1.35}, "work_function_eV": {"clean": 4.74, "with_it": 4.34}, "d_band_centre_of_the_bonded_atoms_when_clean_eV": -2.67, "largest_move_of_a_slab_atom_Å": 0.15, "wavenumbers_cm-1": "75 107 138 164 192 233 265 334 398 450 520 544 606 642 713 756 884 941 987 1020 1050 1089 1132 1156 1282 1358 1365 1413 1426 1600 2891 2928 2966 2980 3030 3040", "poses_and_their_eV_above_it_on_the_structures_mesh": [["C to 1 Si; C to 1 Ni and 1 Si; O to 1 Si", 0.0], ["C to 1 Si; O to 1 Si", 0.14], ["C to 1 Si (×2); O to 1 Si", 0.35]], "structure_Å": "C1 0.00 0.00 1.67; H2 -0.48 0.62 2.44; H3 0.13 -1.02 2.08; C4 1.32 0.67 1.22; C5 1.92 1.60 2.21; H6 2.72 1.19 2.85; C7 1.56 2.88 2.43; C8 2.15 3.78 3.46; H9 1.36 4.18 4.11; H10 2.90 3.26 4.07; H11 2.62 4.65 2.96; O12 0.59 3.48 1.67; Si(s) -1.09 -0.09 0.06; Ni(s) 0.77 1.17 -0.78; Si(s) 2.58 -0.11 0.07; Si(s) 0.67 3.34 -0.01"}, "run_times": ["a search for a fragment's poses with the learned potential PET-MAD (120 atoms): 1,531 s on 16 vCPUs (Intel Xeon).", "relaxations with a learned potential, and not DFT (120 atoms): 26 s on one shared H100.", "rev-vdW-DF2 relaxation of a slab, 4 runs (108 to 120 atoms): 33 to 129 s each on 16 vCPUs (AMD EPYC).", "rev-vdW-DF2 single point on a slab, with a search for lower electronic states, 3 runs (108 to 120 atoms): 26 to 333 s each on 16 vCPUs (AMD EPYC).", "r²SCAN+rVV10 single point on a slab, with a search for lower electronic states, 2 runs (108 to 120 atoms): 128 to 182 s each on 16 vCPUs (AMD EPYC).", "optB88-vdW single point on a slab, with a search for lower electronic states, 2 runs (108 to 120 atoms): 47 to 76 s each on 16 vCPUs (AMD EPYC).", "RPBE single point on a slab, with a search for lower electronic states, 2 runs (108 to 120 atoms): 45 to 51 s each on 16 vCPUs (AMD EPYC).", "rev-vdW-DF2 force constants of an adsorbate by finite differences in the DFT code, 2 runs (120 atoms): 728 to 747 s each on 16 vCPUs (AMD EPYC)."]}